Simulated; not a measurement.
{"formula": "Zr3CoRu2", "space_group": "P4/mmm", "property": "plasma frequency and Fermi velocity", "method": {"name": "r²SCAN", "program": "The DFT code and BoltzTraP2 26.3.1", "known_error": "In our tests on 28 metals, its plasma frequencies missed the measured ones by 13% in the median and were mostly too high, most of all in the magnets Fe and FeSn, at 1.7 and 2.6 times the measured."}, "notes": ["BoltzTraP2 interpolated the bands from 192 irreducible k-points. The sums over the Fermi surface are at 300 K, without spin–orbit coupling. The plasma frequency is Drude's, unscreened. All electrons are taken to have one mean free path λ, which isn't calculated. Correlations that make electrons heavier are left out.", "These are the figures of the magnetic order that is given, and can change much with that order.", "The remaining notes are on the crystal's structure and ground state.", "r²SCAN puts the magnetic metals Cr, Fe and Co too low in energy beside many of their compounds, so one that has been made can seem unstable, most of all where that element is among its competing phases.", "r²SCAN can give a metal moments that are too large, or that the real one lacks, and can choose the wrong order."], "values": {"plasma_frequency_eV": 4.26, "rms_fermi_velocity_1e5_m_per_s": 5.07, "resistivity_times_mean_free_path_1e-16_ohm_m2": 15.2, "lowest_plasma_frequency_eV": 4.04, "highest_plasma_frequency_eV": 4.37, "resistivity_times_mean_free_path_along_best_axis_1e-16_ohm_m2": 15.0, "resistivity_times_mean_free_path_along_worst_axis_1e-16_ohm_m2": 15.3, "spin_polarisation_of_current_percent": 7}, "structure": {"cell": {"a": 3.239, "c": 9.767}, "sites": [["Zr", "1a", 0, 0, 0], ["Zr", "2g", 0, 0, 0.3362], ["Co", "1d", 0.5, 0.5, 0.5], ["Ru", "2h", 0.5, 0.5, 0.1673]], "relaxed_in": "r²SCAN", "starting_structure": "a calculated one from the Alexandria database"}, "ground_state": {"method": "r²SCAN", "program": "dft", "energy_above_hull_meV_per_atom": 9, "magnetic_order": "ferromagnetic"}, "notes_on_the_results": {"notes": ["The plasma frequency is 4.37 eV in the ab plane and 4.04 along c, with a root mean square of 4.26.", "The resistivity times λ is 15.3 × 10⁻¹⁶ Ω m² in the ab plane and 15.0 along c, with a harmonic mean of 15.2.", "The mean plasma frequency is 3.12 eV for the majority spin and 2.90 eV for the minority spin, which add in squares. In these sums the two spins have 0.34 and 0.12 states per eV and atom, with root-mean-square velocities of 4.33 and 6.67 × 10⁵ m/s. With one relaxation time, the current's spin polarisation is 7%, in favour of the majority spin."]}, "run_times": {"this_property": ["r²SCAN single point with band energies, 3 runs (6 atoms, 968 k-points, spin-polarised): from 10 s (bands at 84 k-points) to 14 s (bands at 320 k-points) on 16 vCPUs (AMD EPYC), summing to 38 s.", "BoltzTraP2, band interpolation and Boltzmann transport, 2 runs (6 atoms): 10 s (11 bands, 192 irreducible k-points) and 11 s (13 bands, 84 irreducible k-points) on 4 vCPUs (AMD EPYC).", "Together these used 12 vCPU-minutes."]}}